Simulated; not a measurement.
{"formula": "Ca2(C2O4)Cl2·2H2O", "space_group": "C2/m", "property": "orbital make-up of the electronic states", "method": {"name": "r²SCAN, with Löwdin's projections of the states", "program": "our DFT code", "known_error": "In our tests on 61 crystals, our DFT code and VASP agreed within 0.05 eV on a centre and 1 point on a share nine times in ten, but another choice of orbitals often changes a share by 10 to 60% of itself, and typically moves a centre by 0.1 eV, or by 0.3 for an early metal's d and 0.7 for a metal's p."}, "notes": ["Our DFT code projects the states on free atoms' orbitals, made orthogonal by Löwdin's method, and our own script averages over energy, so counts and shares are approximate.", "A shell's centre is the mean energy of the middle 80% of its filled states, over all its element's atoms, and its marks are the means around their 10% and 90% points. Its count includes its share of the bonds, so a formally empty shell has one too.", "Energies are from the valence-band top, and states are counted down to −12 eV. A shell may have gaps between its marks, so its centre is a mean and needn't be a level. Weight in a distant band can pull a mark far out, and the centre too.", "The shares of the highest filled and the lowest empty state are means over any states that are degenerate with them. Those within 0.3 eV can differ, since a flatter band nearby can outweigh that state.", "The rest of the states lies in shells that aren't named, such as most elements' outer s, or in no orbital, as between the atoms. Most metals' empty p shells aren't projected on, so their neighbours' counts and shares take in part of that weight.", "The empty d shell of Ca is projected on for the shares, and not for the counts.", "The d shell of Ca is wide enough to take in part of the neighbours' states, so its weight in the filled states can be too high.", "The remaining notes are on the crystal's structure and ground state.", "The gap in r²SCAN is typically 20 to 30% too narrow, by our tests."], "caution": "Some of these results are doubtful; see the notes after them.", "values": {"filled_shells": {"H 1s": {"electrons_per_atom": 0.4, "centre_eV": -6.78, "lower_mark_eV": -7.4, "upper_mark_eV": -3.5}, "C 2p": {"electrons_per_atom": 1.8, "centre_eV": -6.1, "lower_mark_eV": -10.4, "upper_mark_eV": -2.6}, "O 2p": {"electrons_per_atom": 4.9, "centre_eV": -3.47, "lower_mark_eV": -7.1, "upper_mark_eV": -0.7}, "Cl 3p": {"electrons_per_atom": 5.7, "centre_eV": -1.06, "lower_mark_eV": -2.0, "upper_mark_eV": -0.5}}, "shares_within_0.3_eV_of_the_valence_band_top_percent": {"O 2p": 56, "Cl 3p": 29, "C 2p": 7, "Ca 3d": 2, "the rest": 6}, "shares_within_0.3_eV_of_the_conduction_band_bottom_percent": {"C 2p": 47, "O 2p": 43, "Ca 3d": 4, "Cl 3p": 1, "the rest": 4}, "shares_of_the_highest_filled_state_percent": {"O 2p": 52, "Cl 3p": 35, "C 2p": 7, "Ca 3d": 1, "the rest": 5}, "shares_of_the_lowest_empty_state_percent": {"C 2p": 46, "O 2p": 43, "Ca 3d": 7, "the rest": 3}}, "structure": {"cell": {"a": 9.779, "b": 7.346, "c": 6.931, "beta": 130.84}, "sites": [["Ca", "4i", 0.1364, 0, 0.8866], ["H", "8j", 0.0903, 0.2722, 0.5282], ["C", "4g", 0, 0.3942, 0], ["O", "4h", 0, 0.1895, 0.5], ["O", "8j", 0.1108, 0.3178, 0.9916], ["Cl", "4i", 0.2362, 0, 0.3784]], "relaxed_in": "r²SCAN", "starting_structure": "a measured one from the Crystallography Open Database"}, "ground_state": {"method": "r²SCAN", "program": "our DFT code", "energy_above_hull_meV_per_atom": 2, "magnetic_order": "none"}, "notes_on_the_results": {"notes": ["What a shell has below the lowest energy that is counted, as in the 2s bands of N, O and F, is left out, so its count can be short. That limit may run through a band here, so the marks and centres of C 2p may depend on it."]}, "run_times": {"this_property": ["Our DFT code, r²SCAN single point with density of states, 2 runs (16 atoms, 5×5×5 k-mesh, 11×11×11 k-mesh for the density of states): 20 to 22 s each on 16 vCPUs (AMD EPYC).", "Of these, the runs added for the analysis of the shells (methods run: r²SCAN) used 5.3 vCPU-minutes.", "Of these, the runs added for the analysis of the band edges (methods run: r²SCAN) used 5.9 vCPU-minutes.", "A calculation may also rest on runs that weren't added for it."]}}